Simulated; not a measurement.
{"material": "amorphous SiO₂/largely crystalline HfO₂ with an oxide layer of 75% Ga and 25% Eu", "family": "dipole layers between amorphous silica and largely crystalline hafnia", "design": {"dopant": "Eu", "codopant": "Ga", "share": 75}, "added_cations_1e14_per_cm2": {"Eu": 1.81, "Ga": 5.44}, "method": "Learned potentials made this structure. NEP89 quenched the two films, and PET-MAD relaxed them, and then, with every mass set to 25 u, melted the middle of the stack at 5000 K, held it at 3200 K for 4.5 ps, cooled it to 1400 K in 9 ps and then to 100 K, and relaxed it. r²SCAN in VASP at 420 eV (PAW, Γ point, dipole correction) then relaxed it for up to 12 steps, towards 0.12 eV/Å. Atoms tagged 0 stayed where the potentials put them, and those tagged 2 moved as one body. A threshold shift is the vacuum step of a blank, which is the same stack with a layer of HfO₂, less this stack's. The learned potential is poor for open 4f shells, so it melted Y in place of Eu, and only the DFT relaxation tells the two apart. There Eu is trivalent, with its 4f electrons held in the core, so their levels are left out of the gap. Our DFT code has no PAW file of Eu, Gd or Yb with 4f in the core, so VASP calculated these cells. The undoped ones are our DFT code's.", "check_against_measurements": "This method missed its check: for six elements, differences between mean shifts were 0.32 V off, where 0.25 was allowed and predicting no change gives 0.44. That supports a large change's direction, and not its size. The other quantities are unchecked. No measured shift was compared for Eu. No measured shift was compared for Ga.", "limits": "There is no silicon channel, gate metal or fixed charge, and the layer was put at the interface by hand. The potentials have no explicit long-range electrostatics. PET-MAD's energies favour large dipoles more than r²SCAN's do, so it probably exaggerates differences between layers. The slab's free faces can set its gap. The melt's height is fixed by an assumed volume for each oxide, which the added thickness mostly repeats.", "note": "This is one small glass. Its step scatters from glass to glass by 0.6 to 1.2 V, depending on the layer, so only the mean of many is a prediction. A state's shares are of its weight inside VASP's PAW spheres, and another division would give other shares.", "zero_of_the_shifts": "The blank only adds HfO₂ to HfO₂, which should shift nothing, yet its vacuum step lies 0.26 ± 0.05 V from that of the stack with no layer, for an unknown cause. So the zero of these shifts is unsure by about that much, and those from the blank were mostly more negative than the measured ones. This layer's mean shift is negative from the blank and positive from the stack with no layer, so the calculation doesn't show which way it moves a threshold.", "threshold_shift_of_all_cells_V": {"mean": -0.096, "standard_error": 0.076, "cells": 128, "mean_from_the_stack_with_no_layer": 0.169}, "r2SCAN": {"vacuum_step_hafnia_less_silica_eV": -1.069, "slab_gap_eV": 3.747, "highest_filled_state_shares": {"O": 0.92, "Si": 0.0, "Hf": 0.08, "Eu": 0.0, "Ga": 0.0}, "lowest_empty_state_shares": {"O": 0.4, "Si": 0.03, "Hf": 0.09, "Eu": 0.15, "Ga": 0.33}, "threshold_shift_V": 0.042, "largest_force_left_eV_per_angstrom": 0.081, "dopants": {"Eu": {"effective_coordination_number": 4.85, "oxygen_bond_angstrom": 2.294, "share_of_its_oxygens_on_Si": 0.3, "share_of_its_oxygens_on_Hf": 0.5}, "Ga": {"effective_coordination_number": 3.97, "oxygen_bond_angstrom": 1.87, "share_of_its_oxygens_on_Si": 0.39, "share_of_its_oxygens_on_Hf": 0.39}}, "Si_O_Si_bridges": 43, "oxygens_on_one_Si": 10, "O_O_bonds": 0}, "structure_from_the_learned_potentials": {"cell_angstrom": [10.5, 10.5, 29.0], "elements": "O Si O Si O O O O O O Si O Si O O O O Si O Si O O O Si O O Si O O O O Si Si Si O O Si O Si O O O O O O O Si Si Si O Si O Si Si O Si O O O O Si O Si Si O O O O O O Si O O Hf O O O O O O O Hf O O Hf O O Hf Hf Hf Hf O O O O O Hf O O O O O Hf O Hf Hf Hf O Hf O Hf Hf O O O Hf O Hf Hf O O O O Hf O O O O O O Hf O O Hf O O Hf O O Hf Hf O O O O O Eu O O Ga O Ga O O Ga O Ga O O O Ga Eu Ga O", "tags": "10001100010110110101101110011001111100011100111000100111100001000000010011211212221112221112221121211221212112211211211221221222211222112112221111111111111111111111", "positions_angstrom": [[1.496, 3.39, 10.173], [8.499, 0.38, 6.562], [6.005, 5.307, 8.154], [9.253, 5.872, 7.097], [8.741, 0.502, 11.438], [6.632, 3.952, 10.354], [2.183, 1.842, 8.342], [8.112, 10.235, 8.005], [0.698, 2.908, 6.422], [6.24, 8.873, 9.235], [9.8, 2.844, 7.269], [10.024, 6.872, 11.075], [1.007, 1.989, 9.462], [5.594, 0.103, 7.535], [3.579, 2.848, 11.558], [9.501, 9.06, 9.84], [1.512, 9.627, 8.011], [6.338, 8.192, 10.674], [10.091, 1.973, 8.606], [9.088, 7.485, 9.877], [4.127, 4.12, 9.403], [7.318, 10.379, 5.55], [6.613, 0.872, 9.961], [3.014, 3.97, 10.553], [5.449, 6.733, 15.186], [7.854, 5.862, 6.264], [1.434, 7.113, 6.248], [0.106, 9.265, 12.131], [2.865, 8.079, 9.988], [1.994, 0.681, 5.982], [9.397, 4.352, 7.635], [9.029, 7.567, 15.128], [10.036, 10.189, 10.922], [2.339, 7.379, 13.964], [0.943, 7.057, 13.239], [5.15, 7.111, 11.027], [5.011, 2.874, 6.347], [5.503, 6.865, 6.047], [4.252, 7.87, 6.054], [7.619, 7.162, 10.62], [3.315, 7.632, 12.676], [0.712, 0.722, 10.459], [9.069, 6.907, 8.36], [4.816, 9.271, 5.339], [7.62, 3.799, 13.782], [2.886, 5.554, 11.082], [7.113, 0.473, 11.471], [2.5, 8.381, 8.403], [2.096, 2.129, 6.738], [8.59, 2.023, 6.539], [3.476, 7.071, 11.155], [5.71, 4.23, 5.766], [5.738, 3.947, 9.03], [1.555, 4.412, 14.66], [8.406, 6.066, 15.469], [10.232, 7.722, 12.472], [2.601, 5.783, 14.582], [1.685, 7.072, 7.867], [0.053, 6.23, 6.129], [9.991, 10.393, 6.256], [1.025, 9.971, 6.481], [6.509, 1.525, 12.476], [6.66, 10.376, 8.717], [6.28, 5.552, 6.553], [3.852, 8.416, 7.521], [5.303, 1.534, 5.465], [3.381, 3.003, 6.313], [5.571, 2.79, 7.891], [1.128, 8.597, 5.653], [6.595, 9.405, 11.728], [5.718, 0.02, 5.912], [2.946, 6.941, 5.562], [8.186, 2.621, 19.806], [8.081, 9.379, 18.064], [6.425, 9.255, 21.842], [9.078, 0.683, 17.73], [2.778, 8.494, 17.906], [6.423, 4.008, 21.843], [2.488, 3.184, 14.116], [8.176, 3.682, 23.654], [8.175, 8.933, 23.655], [4.673, 5.122, 22.136], [6.666, 5.582, 17.814], [10.094, 8.697, 18.033], [9.81, 1.325, 19.538], [9.924, 9.256, 21.838], [1.182, 1.24, 23.601], [8.174, 10.371, 22.128], [1.189, 4.501, 18.18], [3.032, 1.372, 19.493], [8.336, 4.082, 18.384], [9.927, 1.281, 21.647], [4.676, 1.24, 23.601], [2.922, 4.009, 21.844], [1.435, 3.966, 16.21], [6.211, 8.11, 17.82], [4.676, 10.37, 22.129], [4.594, 0.058, 19.978], [1.172, 3.68, 23.661], [1.188, 0.562, 19.859], [9.956, 5.636, 18.033], [6.424, 6.532, 21.652], [2.924, 7.786, 23.233], [8.114, 5.38, 19.986], [2.924, 2.533, 23.228], [4.657, 4.128, 18.354], [9.925, 2.535, 23.229], [1.167, 7.955, 19.978], [1.181, 9.129, 16.683], [1.17, 8.933, 23.655], [1.174, 5.12, 22.136], [9.998, 7.039, 19.535], [6.348, 0.122, 18.033], [2.927, 1.286, 21.641], [8.162, 0.046, 19.976], [2.817, 6.994, 19.57], [4.67, 3.68, 23.657], [6.415, 6.759, 19.541], [4.631, 9.389, 18.292], [9.928, 4.005, 21.842], [8.167, 1.243, 23.599], [1.205, 5.399, 20.018], [1.18, 6.492, 23.605], [1.173, 10.372, 22.128], [8.126, 7.934, 19.53], [2.929, 6.536, 21.649], [2.923, 9.26, 21.846], [9.924, 6.532, 21.651], [8.176, 6.492, 23.607], [3.484, 0.544, 17.648], [6.462, 1.553, 19.482], [6.423, 1.282, 21.643], [4.676, 8.929, 23.655], [6.425, 7.784, 23.233], [2.975, 5.606, 18.108], [4.693, 2.602, 19.754], [9.925, 7.788, 23.231], [4.859, 5.358, 19.958], [4.644, 7.931, 19.753], [6.422, 2.534, 23.226], [8.176, 5.122, 22.134], [4.675, 6.489, 23.611], [0.809, 0.613, 16.161], [10.376, 3.071, 18.736], [8.928, 7.648, 13.473], [0.085, 4.574, 14.058], [6.732, 5.027, 12.155], [9.044, 3.318, 16.437], [7.95, 8.4, 16.049], [6.881, 2.012, 14.21], [6.482, 3.108, 18.095], [8.971, 4.352, 14.916], [4.335, 3.995, 16.319], [4.961, 4.61, 13.308], [9.537, 1.453, 16.117], [8.264, 1.087, 14.897], [4.165, 2.906, 13.223], [10.497, 7.943, 15.586], [2.717, 2.993, 18.29], [2.426, 8.488, 15.1], [6.732, 6.876, 16.411], [3.015, 2.142, 16.119], [4.506, 5.245, 15.007], [4.976, 1.97, 14.58]]}, "structure_after_r2SCAN": {"cell_angstrom": [10.5, 10.5, 29.0], "elements": "O Si O Si O O O O O O Si O Si O O O O Si O Si O O O Si O O Si O O O O Si Si Si O O Si O Si O O O O O O O Si Si Si O Si O Si Si O Si O O O O Si O Si Si O O O O O O Si O O Hf O O O O O O O Hf O O Hf O O Hf Hf Hf Hf O O O O O Hf O O O O O Hf O Hf Hf Hf O Hf O Hf Hf O O O Hf O Hf Hf O O O O Hf O O O O O O Hf O O Hf O O Hf O O Hf Hf O O O O O Eu O O Ga O Ga O O Ga O Ga O O O Ga Eu Ga O", "tags": "10001100010110110101101110011001111100011100111000100111100001000000010011211212221112221112221121211221212112211211211221221222211222112112221111111111111111111111", "positions_angstrom": [[1.488, 3.42, 10.149], [8.499, 0.38, 6.562], [6.005, 5.307, 8.154], [9.253, 5.872, 7.097], [8.744, 0.521, 11.425], [6.652, 3.928, 10.335], [2.183, 1.842, 8.342], [8.112, 10.235, 8.005], [0.698, 2.908, 6.422], [6.258, 8.868, 9.22], [9.8, 2.844, 7.269], [10.087, 6.885, 11.027], [1.009, 2.002, 9.463], [5.594, 0.103, 7.535], [3.581, 2.796, 11.476], [9.516, 9.083, 9.832], [1.512, 9.627, 8.011], [6.366, 8.192, 10.658], [10.091, 1.973, 8.606], [9.123, 7.506, 9.863], [4.129, 4.145, 9.38], [7.318, 10.379, 5.55], [6.604, 0.872, 9.955], [3.019, 3.97, 10.529], [5.6, 6.688, 15.022], [7.854, 5.862, 6.264], [1.434, 7.113, 6.248], [0.114, 9.283, 12.129], [2.88, 8.074, 9.981], [1.994, 0.681, 5.982], [9.397, 4.352, 7.635], [9.165, 7.482, 15.106], [10.044, 10.21, 10.923], [2.435, 7.379, 13.913], [1.064, 7.073, 13.138], [5.191, 7.096, 10.967], [5.011, 2.874, 6.347], [5.503, 6.865, 6.047], [4.252, 7.87, 6.054], [7.666, 7.186, 10.621], [3.432, 7.63, 12.646], [0.721, 0.74, 10.464], [9.069, 6.907, 8.36], [4.816, 9.271, 5.339], [7.679, 3.758, 13.756], [2.916, 5.549, 11.077], [7.117, 0.476, 11.458], [2.5, 8.381, 8.403], [2.096, 2.129, 6.738], [8.59, 2.023, 6.539], [3.524, 7.059, 11.126], [5.71, 4.23, 5.766], [5.738, 3.947, 9.03], [1.629, 4.413, 14.565], [8.497, 6.002, 15.433], [10.31, 7.716, 12.433], [2.677, 5.784, 14.52], [1.685, 7.072, 7.867], [0.053, 6.23, 6.129], [9.991, 10.393, 6.256], [1.025, 9.971, 6.481], [6.497, 1.538, 12.445], [6.66, 10.376, 8.717], [6.28, 5.552, 6.553], [3.852, 8.416, 7.521], [5.303, 1.534, 5.465], [3.381, 3.003, 6.313], [5.571, 2.79, 7.891], [1.128, 8.597, 5.653], [6.615, 9.403, 11.717], [5.718, 0.02, 5.912], [2.946, 6.941, 5.562], [8.293, 2.584, 19.696], [8.18, 9.345, 17.981], [6.525, 9.241, 21.716], [9.157, 0.648, 17.642], [2.879, 8.442, 17.817], [6.523, 3.994, 21.717], [2.547, 3.194, 13.995], [8.276, 3.668, 23.528], [8.275, 8.919, 23.529], [4.773, 5.108, 22.011], [6.75, 5.55, 17.723], [10.183, 8.676, 17.938], [9.914, 1.299, 19.43], [10.024, 9.242, 21.713], [1.282, 1.226, 23.476], [8.274, 10.357, 22.003], [1.282, 4.464, 18.084], [3.131, 1.34, 19.389], [8.436, 4.043, 18.297], [10.027, 1.267, 21.522], [4.776, 1.226, 23.475], [3.021, 3.995, 21.718], [1.508, 3.96, 16.115], [6.298, 8.078, 17.71], [4.775, 10.356, 22.004], [4.687, 0.03, 19.876], [1.272, 3.666, 23.536], [1.286, 0.542, 19.755], [10.055, 5.603, 17.933], [6.524, 6.518, 21.526], [3.024, 7.772, 23.107], [8.213, 5.353, 19.874], [3.023, 2.519, 23.103], [4.751, 4.095, 18.26], [10.024, 2.521, 23.104], [1.256, 7.912, 19.85], [1.28, 9.072, 16.621], [1.27, 8.919, 23.53], [1.274, 5.106, 22.01], [10.086, 6.999, 19.428], [6.444, 0.078, 17.956], [3.026, 1.272, 21.516], [8.27, 0.022, 19.87], [2.911, 6.964, 19.459], [4.77, 3.666, 23.531], [6.506, 6.729, 19.432], [4.729, 9.352, 18.207], [10.027, 3.991, 21.717], [8.267, 1.229, 23.473], [1.298, 5.374, 19.906], [1.28, 6.478, 23.48], [1.273, 10.358, 22.002], [8.213, 7.895, 19.42], [3.029, 6.522, 21.523], [3.022, 9.246, 21.721], [10.024, 6.518, 21.526], [8.276, 6.478, 23.481], [3.562, 0.482, 17.572], [6.568, 1.528, 19.375], [6.522, 1.268, 21.517], [4.775, 8.915, 23.529], [6.525, 7.77, 23.108], [3.069, 5.562, 18.018], [4.792, 2.558, 19.618], [10.024, 7.774, 23.105], [4.964, 5.328, 19.846], [4.744, 7.898, 19.642], [6.522, 2.52, 23.101], [8.276, 5.108, 22.008], [4.774, 6.475, 23.485], [0.882, 0.528, 16.062], [10.478, 3.038, 18.638], [9.032, 7.573, 13.452], [0.156, 4.582, 13.965], [6.825, 5.06, 12.135], [9.135, 3.253, 16.365], [8.1, 8.36, 15.996], [6.92, 1.995, 14.181], [6.59, 3.078, 18.006], [9.063, 4.3, 14.857], [4.44, 3.987, 16.243], [5.003, 4.567, 13.219], [9.612, 1.386, 16.018], [8.316, 1.031, 14.803], [4.235, 2.85, 13.123], [10.654, 7.784, 15.558], [2.792, 2.96, 18.206], [2.526, 8.503, 15.034], [6.825, 6.847, 16.32], [3.074, 2.073, 16.008], [4.577, 5.23, 14.919], [5.01, 1.937, 14.536]]}, "run_times": ["melt and quench of 2 cells with the learned potential PET-MAD, 64 runs (164 atoms): 3,142 to 5,667 s each on 4 vCPUs (AMD EPYC).", "r²SCAN relaxation in VASP, 128 runs (164 atoms): 1,102 to 7,473 s each on 16 vCPUs (AMD EPYC, Intel Xeon).", "HSE06 single point in VASP, 4 runs (164 atoms): 1,458 to 1,995 s each on 16 vCPUs (AMD EPYC, Intel Xeon)."]}